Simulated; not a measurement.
{"formula": "CaCuGa2Al", "space_group": "I-4m2", "property": "optical response and colour of a metal", "method": {"name": "r²SCAN", "program": "dft", "known_error": "In our tests on 21 metals, its reflectance near 633 nm missed the measured one by 4 percentage points in the median, but by 19 to 28 in copper, TiN and AuAl₂, and in an earlier test by 38 in VN."}, "notes": ["The spectrum is that of independent particles, without local fields or spin–orbit coupling. The free electrons' damping isn't calculated, but taken as 0.1 eV. The transitions between bands are smeared by 0.1 eV, and their lifetimes, which would smooth peaks and dips, are left out.", "A reflectance is a flat surface's at normal incidence, and the colour is that of its mirror reflection in daylight. They and ε are means over polarisations. The film is free-standing and has that mean ε, and the sunlight is AM1.5G. The sphere is far smaller than the wavelength, and a value for a range is a mean over photon energy. The dip is the lowest clear local minimum from 390 to 750 nm, and its place is only rough.", "r²SCAN puts the filled d bands of Cu too high, so any transitions from them begin too low, in a true metal by some tenths of an eV.", "The lowest plasmon is taken as the first energy at which ε₁ rises through zero with an ε₂ under 2, or under 5 if that zero is sharp. The strongest peak of energy loss can lie far higher. Over 8 eV ε₁ often grazes zero, so the plasmon can be many eV wide, and another zero could have counted. Its energy hasn't been tested against measurement."], "values": {"unscreened_plasma_energy_of_free_electrons_eV": 5.62, "least_unscreened_plasma_energy_over_polarisations_eV": 5.14, "polarisation_of_plasmon_and_onset": "across c", "lowest_plasmon_eV": 13.94, "interband_onset_eV": null, "reflectance_percent": {"450 nm": 54, "550 nm": 51, "633 nm": 50, "650 nm": 49}, "permittivity_at_633_nm": {"ε1": 4.3, "ε2": 20}, "dip_in_reflectance": {"wavelength_nm": 400, "reflectance_percent": 45}, "interband_ε2": {"0.5 eV": 21, "0.75 eV": 23, "1 eV": 19, "1.25 eV": 12, "1.5 eV": 10, "2 eV": 20, "3 eV": 12, "5 eV": 6.9}, "colour_CIELAB": {"L*": 77, "a*": 1, "b*": -2, "C*": 2}, "sunlight_absorbed_by_an_opaque_piece_percent": 43, "daylight_through_a_10_nm_film_percent": 24, "width_of_hyperbolic_range_eV": 0.0, "absorption_of_a_small_sphere_in_water_um2_per_um3": {"400 to 700 nm": 15, "700 to 1350 nm": 8.4}, "mean_interband_ε2_from_800_to_2500_nm": 18}, "structure": {"cell": {"a": 4.078, "c": 11.016}, "sites": [["Ca", "2a", 0, 0, 0], ["Cu", "2c", 0, 0.5, 0.25], ["Ga", "4e", 0, 0, 0.3865], ["Al", "2d", 0, 0.5, 0.75]], "relaxed_in": "r²SCAN", "starting_structure": "a calculated one from the Alexandria database"}, "ground_state": {"method": "r²SCAN", "program": "dft", "energy_above_hull_meV_per_atom": 43, "magnetic_order": "none"}, "notes_on_the_results": {"notes": ["The free electrons' plasma energy is 5.62 eV (5.8 across c and 5.1 along c). The plasmon is given for light polarised across c, where the crystal conducts best. That polarisation's ε₁ first rises through zero at 1.61 eV, but with an ε₂ of 10 that is too damped to count as a plasmon. The lowest zero that is sharp, or has little loss, is the plasmon at 13.94 eV.", "Up to 8 eV, the mean ε₂ of the transitions between bands has local peaks of 25 at 0.7 eV, 20 at 2.0 eV and 17 at 3.6 eV. For light polarised across c, the ε₂ of the transitions between bands is already over 1 at 0.3 eV, the lowest energy that is looked at, so no onset is given. A clear window, in which it stays under 1 just above the plasmon, is looked for only where the plasmon lies under 5 eV.", "At 633 nm, by axis, ε is 4.2 + 16i across c and 4.5 + 29i along c. Depending on the polarisation, it reflects 46% across c and 58% along c, a contrast of 11 points by the unrounded values.", "Between 0.5 and 5 eV, a small sphere of it in water absorbs with its most prominent peak at 1.52 eV, where its cross-section for each volume is 14 μm² per μm³ and ε is −3.1 + 9.7i for the polarisation that absorbs most. By 5 eV that cross-section has risen further, to 76. The sphere's plasmon needs ε₁ near −3.5 and a small ε₂.", "From 2.08 eV to 2.61 eV, ε₁ is negative for one polarisation and positive for another, and that is the widest of several such stretches. But to count as hyperbolic it has to be larger in size than ε₂ in both, and no such range is 0.05 eV wide. Within that stretch it comes nearest at 2.51 eV, where ε is 2.8 + 18i across c and −3.4 + 21i along c."]}, "run_times": {"this_property": ["r²SCAN single point with independent-particle optics (5 atoms, 800 k-points, 400-point k-mesh for the optics, 63 bands, k·p interpolation between the k-points): 42 s on 4 vCPUs (AMD EPYC)."]}}